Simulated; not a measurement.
{"subject": "Segregation of Pt to the coincidence interface of Mo(110) with β-Si3N4(0001)", "series": ["Guests at the coincidence interface of Mo(110) with β-Si3N4(0001), in which the guest changes", "Pt at the interfaces of Mo (bcc), in which the other material or the faces that meet changes"], "method": "Plane-wave PAW r²SCAN, at a cutoff of 570 eV, with no spin–orbit coupling, zero-point energy or entropy. The periodic cell has 202 sites and one guest for every 1.05 nm² of the interface, 7.7 Å from its images. Its size is fixed, and its second interface, whose atoms are held, is 13.0 Å away across the Mo. The learned potential PET-MAD proposed forms at the interface from 45 starts. r²SCAN relaxed 7 of those forms, mostly the likeliest to be lowest. The perfect crystal, in a cell of 128 sites, was searched likewise. The starts had the guest both on sites and in holes, and an atom that it replaces goes to the perfect crystal. A guest beside a vacancy wasn't tried, and a large one may lie lower there. Nor was it tried on the sites of the Si3N4 or inside that, where it may lie lower. Relaxations ran to 0.015 eV/Å, looser than the program's default, on 3 k-points with a Gaussian smearing of 0.25 eV. Each energy is a single point on 24 k-points, at a smearing of 0.15 eV, with a search for lower electronic states, extrapolated to no smearing. In those the program solves a few k-points and interpolates to the rest, which isn't its default, and the search's trials take a coarser mesh. The other cells' meshes are about as dense. The other methods are such single points on r²SCAN's lowest structures, scaled to their own volume of Mo: PBEsol (480 eV, lengths × 0.9932) and RPBE (480 eV, lengths × 1.008). Neighbours are an element's atoms up to 1.25 times as far as its nearest. A segregation energy is a form's energy less that of the guest's lowest form in the perfect crystal, so a negative one means that the interface binds it. Whether the guest would dissolve or precipitate isn't tested.", "known_errors": "In our tests on 6 cases at interfaces, twice the area moved the lowest segregation energy by 0.04 eV on average (8% of the mean size, and at most 0.11 eV), and the change in the work of separation by 0.07 eV on average (8% of the mean size, and at most 0.18 eV). Harder searches on other potentials found a form over 0.05 eV lower, in the bulk or at the interface, in none of 20 random cases, and on the faces in 4 of 20. None of those tests had a compound wire or SiO2. ", "lab_check": "Too few measurements could be compared to pass or fail our segregation energies at interfaces. Against the only one, a loosely measured enthalpy at Al's interface with Al₂O₃, r²SCAN bound the guest too weakly, by 57% of the measured size.", "clean_interface": {"method": "r²SCAN", "surface_cells_of_wire_and_partner": [15, 2], "angle_between_their_shortest_lattice_vectors_deg": 19.5, "wire_strain_percent": 0, "partner_principal_strains_percent": [3.6, 1.5], "wire_thickness_A": 13.0, "partner_thickness_A": 12.1, "wire_atoms_in_a_full_layer": 15, "wire_atoms_added_at_the_interface": 0, "wires_outer_layers": [{"atoms": 15, "spacing_from_the_partners_first_layer_A": 1.93}], "pairs_across_the_interface": {"Mo-N": {"shortest_A": 2.11, "within_2.7_A": {"pairs_per_nm2": 15.2, "mean_A": 2.3}}, "Mo-Si": {"shortest_A": 2.39, "within_3.18_A": {"pairs_per_nm2": 18.0, "mean_A": 2.68}}}, "work_of_separation_J_m2": 3.3, "parted_face": "The faces keep the interface's own arrangement or number of atoms, so they aren't both perfect.", "work_of_adhesion_against_a_perfect_face_J_m2": 3.16, "work_of_parting_one_layer_within_the_wire_J_m2": 5.85, "found_by": "learned potentials' searches over translations and the number of the wire's atoms, with the lowest forms relaxed in r²SCAN. The orientation and termination were chosen, and the interface was kept sharp."}, "in_the_perfect_crystal": [{"form": "in place of Mo", "r²SCAN": {"site_without_the_guest": {"neighbours": "14 Mo at a mean 2.91 Å", "Voronoi_volume_A3": 15.6}, "guest_to_neighbours_A": {"Mo": [2.78, 2.78, 2.78, 2.78, 2.78, 2.78, 2.78, 2.79, 3.1, 3.1, 3.1, 3.1, 3.1, 3.1]}, "guest_Voronoi_volume_A3": 16.1, "largest_move_of_the_host_A": 0.06, "guest_Bader_charge_e": -1.36}}], "at_the_interface": [{"form": "in place of Mo, 1.2 Å from the plane", "such_places_per_nm2": 0.95, "r²SCAN": {"site_without_the_guest": {"neighbours": "1 Si at a mean 2.48 Å, 9 Mo at a mean 2.79 Å and 5 N at a mean 3.40 Å", "Voronoi_volume_A3": 15.3}, "guest_to_neighbours_A": {"Si": [2.32], "Mo": [2.62, 2.72, 2.73, 2.79, 2.81, 2.87, 2.94, 3.02, 3.06, 3.09], "N": [3.19, 3.19, 3.29, 3.43, 3.54]}, "guest_Voronoi_volume_A3": 15.8, "largest_move_of_the_host_A": 0.16, "guest_Bader_charge_e": -1.69, "segregation_energy_eV": -1.98}}, {"form": "in place of Mo, 1.1 Å from the plane", "such_places_per_nm2": 0.95, "r²SCAN": {"site_without_the_guest": {"neighbours": "1 Si at a mean 2.39 Å, 1 N at a mean 2.48 Å and 10 Mo at a mean 2.86 Å", "Voronoi_volume_A3": 15.3}, "guest_to_neighbours_A": {"Si": [2.3], "Mo": [2.62, 2.72, 2.73, 2.74, 2.86, 2.86, 2.87, 2.97, 3.04, 3.26], "N": [2.94, 3.52, 3.61]}, "guest_Voronoi_volume_A3": 15.8, "largest_move_of_the_host_A": 0.33, "guest_Bader_charge_e": -1.69, "segregation_energy_eV": -1.4}}, {"form": "in place of Mo, 0.9 Å from the plane", "such_places_per_nm2": 0.95, "r²SCAN": {"site_without_the_guest": {"neighbours": "1 N at a mean 2.40 Å, 1 Si at a mean 2.65 Å and 10 Mo at a mean 2.90 Å", "Voronoi_volume_A3": 15.8}, "guest_off_that_site_A": 0.38, "guest_to_neighbours_A": {"Si": [2.36], "Mo": [2.7, 2.71, 2.76, 2.79, 2.84, 2.86, 2.91, 3.02, 3.26, 3.28], "N": [3.01, 3.34, 3.45, 3.45]}, "guest_Voronoi_volume_A3": 16.5, "largest_move_of_the_host_A": 0.3, "guest_Bader_charge_e": -1.5, "segregation_energy_eV": -0.9}}, {"form": "in place of Mo, 0.9 Å from the plane", "such_places_per_nm2": 0.95, "r²SCAN": {"site_without_the_guest": {"neighbours": "1 N at a mean 2.41 Å, 10 Mo at a mean 2.90 Å and 1 Si at a mean 2.70 Å", "Voronoi_volume_A3": 15.9}, "guest_to_neighbours_A": {"Mo": [2.64, 2.75, 2.79, 2.81, 2.82, 2.83, 2.93, 2.95, 3.13, 3.19], "Si": [2.73], "N": [2.94, 3.34, 3.47]}, "guest_Voronoi_volume_A3": 16.8, "largest_move_of_the_host_A": 0.36, "guest_Bader_charge_e": -1.1, "segregation_energy_eV": -0.83}}, {"form": "in place of Mo, 0.9 Å from the plane (the roomiest site)", "such_places_per_nm2": 0.95, "r²SCAN": {"site_without_the_guest": {"neighbours": "9 Mo at a mean 2.86 Å, 1 N at a mean 2.64 Å and 4 Si at a mean 3.57 Å", "Voronoi_volume_A3": 16.9}, "guest_to_neighbours_A": {"Mo": [2.62, 2.69, 2.71, 2.75, 2.8, 2.92, 2.99, 3.01, 3.03, 3.24], "N": [3.09, 3.55, 3.67], "Si": [3.24, 3.88, 3.96, 4.03]}, "guest_Voronoi_volume_A3": 17.9, "largest_move_of_the_host_A": 0.28, "guest_Bader_charge_e": -1.07, "segregation_energy_eV": -0.79}}, {"form": "in place of Mo, 1.0 Å from the plane", "such_places_per_nm2": 0.95, "r²SCAN": {"site_without_the_guest": {"neighbours": "1 N at a mean 2.23 Å, 1 Si at a mean 2.42 Å and 10 Mo at a mean 2.88 Å", "Voronoi_volume_A3": 15.1}, "guest_to_neighbours_A": {"Si": [2.3], "Mo": [2.68, 2.69, 2.71, 2.8, 2.8, 2.83, 2.98, 3.04, 3.04, 3.09], "N": [3.02, 3.39, 3.72]}, "guest_Voronoi_volume_A3": 16.2, "largest_move_of_the_host_A": 0.76, "guest_Bader_charge_e": -1.52, "segregation_energy_eV": -0.56}}, {"form": "in place of Mo, 0.8 Å from the plane (the tightest site)", "such_places_per_nm2": 0.95, "r²SCAN": {"site_without_the_guest": {"neighbours": "2 N at a mean 2.15 Å, 2 Si at a mean 2.77 Å and 9 Mo at a mean 2.90 Å", "Voronoi_volume_A3": 13.9}, "guest_off_that_site_A": 0.45, "guest_to_neighbours_A": {"N": [2.25], "Si": [2.58], "Mo": [2.63, 2.69, 2.75, 2.79, 2.79, 2.82, 2.92, 3.03, 3.07, 3.22]}, "guest_Voronoi_volume_A3": 15.0, "largest_move_of_the_host_A": 0.57, "guest_Bader_charge_e": -0.93, "segregation_energy_eV": 0.34}}], "lowest_form": {"segregation_energy_eV": {"r²SCAN": -1.98, "PBEsol": -1.8, "RPBE": -1.77}, "agreement": "The methods agree on the sign. In r²SCAN, PBEsol and RPBE the interface binds the guest. They span 0.21 eV, or 11% of the largest."}, "cohesion": {"method": "The cell is parted between its two materials by 13 Å of vacuum, with a dipole correction, and relaxed. The change in the work of separation is the guest's energy on the faces less that in its lowest form at the interface (Rice and Wang's measure), so a positive one strengthens it and a negative one embrittles it. This is ideal brittle parting, with no plasticity, and it matters only as far as the guest gathers there. r²SCAN relaxed 6 of the potential's forms on the faces. The two materials stay joined at the cell's second interface.", "lab_check": "This sort missed its lab check, of the sign of a guest's effect on adhesion. With the guest in the lowest form that counted on either face, r²SCAN (in some cases r²SCAN+rVV10) had the right sign in 12 of 13 cases where it lowers a measured adhesion, and in 6 of 11 where it raises one (3 of 11 before we found values on oxides' faces unsound, and stopped counting them). With the guest kept on the wire's face those were 9 of 13 and 9 of 11. Most of the measurements are loose, and a bare face can be far more reactive than a real one.", "doubts": ["Some of these results are doubtful; see the notes after them."], "with_the_guest_on_the_face_of_the_wire": {"form": "in place of Mo, in the outermost plane of the face of Mo", "r²SCAN": {"site_without_the_guest": {"neighbours": "10 Mo at a mean 2.87 Å"}, "guest_to_neighbours_A": {"Mo": [2.7, 2.7, 2.8, 2.8, 2.81, 2.81, 3.04, 3.04, 3.11, 3.11]}, "largest_move_of_the_host_A": 0.09, "guest_Bader_charge_e": -1.27, "change_in_work_function_eV": 0.0, "segregation_energy_eV": -1.3}, "change_in_work_of_separation_eV_per_guest": {"r²SCAN": 0.68, "PBEsol": 0.57, "RPBE": 0.49}}, "with_the_guest_on_the_face_of_the_other_material": {"form": "added, 0.4 Å beneath the outermost plane of the face of Si3N4, though open to the vacuum", "r²SCAN": {"guest_to_neighbours_A": {"N": [1.94, 2.13], "Si": [2.25, 2.51]}, "largest_move_of_the_host_A": 0.66, "guest_Bader_charge_e": -0.29, "change_in_work_function_eV": -0.28}}, "notes_on_the_results": {"doubts": ["So its faces are metastable, and the value of a guest that disturbs them is unsure by up to about 0.9 eV.", "The bare Si3N4 is rough and soft. "]}}, "structure": {"about": "The lowest form at the interface, relaxed in r²SCAN, in Å, from the guest outwards. The interface is normal to z.", "cell": [[0.0, 7.718, 0.0], [-13.643, 0.0, 0.0], [-1.589, -1.195, 25.086]], "atoms": "Pt 0.00 0.00 0.00; Si 0.58 0.90 2.06; Mo 1.01 1.19 -2.10; Mo -0.89 -1.49 -2.09; Mo -2.72 -0.12 0.10; Mo 2.76 -0.29 0.27; Mo -0.97 2.63 0.21; Mo 1.00 -2.68 0.25; Mo -1.75 1.14 -2.07; Mo 1.80 2.41 0.23; Mo 1.80 -1.43 -2.02; Mo -1.70 -2.57 0.22; N 2.33 1.04 1.91; N -2.11 -1.25 2.05; N 0.02 2.55 2.08; N 2.33 -1.88 1.68; N 0.10 0.15 3.54; Si -1.01 -1.21 3.41; N 0.10 -2.59 3.29; Mo 0.01 3.70 -2.01; Mo -3.58 2.28 0.13; Mo 0.05 -0.14 -4.31; Mo 3.66 1.15 -2.05; Mo -3.59 -1.42 -2.08; Si 1.85 -2.32 3.36; Si -3.84 -0.99 2.17; Mo 3.68 -2.75 0.12; Si 4.03 0.78 2.17; Si -0.54 3.49 3.42; Mo -0.87 2.44 -4.28; Mo -2.70 3.71 -2.08; Mo 2.75 3.73 -2.02; Mo -2.68 -0.14 -4.30; Si 0.66 1.07 4.92; Mo -4.51 1.13 -2.09; Mo 2.76 -0.15 -4.30; Mo 0.95 -2.72 -4.29; Mo 4.56 -1.40 -2.08; Mo -4.45 -2.72 -0.03; Mo 1.85 2.44 -4.29; Si 3.38 3.55 2.04; Mo 4.76 2.40 0.07; Mo -1.79 -2.72 -4.30; N -1.93 -1.16 4.93; Si -3.31 3.75 2.15; N -4.45 2.40 2.09; Mo -5.46 -0.21 0.17; Mo 5.47 -0.21 0.16; N -4.22 -0.10 3.60; N 2.43 1.30 4.84; N -0.07 2.68 4.91; N 2.38 -1.50 4.84; N -2.31 3.68 3.56; N -4.46 -2.63 2.23; N 4.68 2.42 2.37; N 4.56 -0.12 3.54; N 2.66 -3.86 3.56; Si 3.48 -0.13 4.90; Mo -3.61 2.41 -4.30; Si -4.91 1.49 3.48; Mo 3.65 -2.71 -4.29; Si -3.68 -0.97 5.00; N 0.16 0.26 6.37; Si -0.91 -1.15 6.35; Si 3.15 2.91 4.94; Mo 0.95 1.14 -6.52; Mo 4.57 2.42 -4.29; Mo -6.25 2.47 0.17; Mo -0.88 -1.43 -6.53; N 0.14 -2.57 6.31; Mo -4.51 -2.72 -4.31; Mo -6.34 -1.42 -2.10; Mo 6.42 1.11 -2.05; Mo -1.79 1.12 -6.52; Mo -5.43 3.68 -2.07; Mo 6.35 -2.70 0.04; Mo 1.85 -1.44 -6.52; Mo -5.43 -0.16 -4.32; Mo 5.49 3.70 -2.10; Mo 5.48 -0.15 -4.31; Si 1.90 -2.37 6.31; N -4.41 2.32 4.95; N -4.39 -2.59 4.97; Si -6.19 -2.90 2.14; Si 6.31 -0.36 3.42; N -6.84 -1.17 1.91; Si -3.33 -4.01 4.98; Si -0.57 3.53 6.35; Si 5.91 2.63 3.59; Mo 0.02 3.70 -6.51; N 4.91 2.72 5.02; Mo 3.66 1.14 -6.52; N -6.66 1.27 3.41; Mo -3.63 -1.44 -6.54; N -4.16 -0.10 6.42; N 4.47 -0.17 6.34; N -2.34 -4.02 6.41; Si 0.68 1.09 7.82; Mo -2.71 3.70 -6.51; N 2.66 -3.96 6.39; Mo 2.76 3.71 -6.53; Mo -4.52 1.11 -6.53; Mo -6.34 2.41 -4.31; N -1.88 -1.11 7.80; Mo 4.57 -1.44 -6.54; Mo 6.39 -2.73 -4.31; Si -4.92 1.49 6.39; N -0.08 2.68 7.79; N 2.44 1.29 7.81; N 2.43 -1.54 7.77; Si -6.15 -2.78 4.99; N -6.75 -3.64 3.60; Si 3.48 -0.13 7.79; N -6.88 -1.18 4.90; Si -3.65 -0.94 7.87; Mo 0.02 -0.12 -8.75; Si 6.24 -0.31 6.33; Si 3.15 2.91 7.85; Mo -0.87 2.40 -8.70; Si 5.92 2.72 6.43; Mo 2.75 -0.12 -8.77; Mo 6.38 1.11 -6.54; Mo 0.91 -2.72 -8.75; Mo -6.34 -1.46 -6.53; Mo -2.69 -0.16 -8.82; Mo -5.44 3.69 -6.53; N 0.20 0.24 9.26; N -4.39 2.34 7.82; Mo 1.84 2.45 -8.75; Mo -1.78 -2.67 -8.71; Mo 5.48 3.69 -6.54; N -6.68 1.30 6.37; Si -0.89 -1.14 9.24; N -4.37 -2.55 7.89; Si -3.32 -3.97 7.87; N 0.16 -2.57 9.25; N 4.92 2.77 7.86; Mo -3.59 2.36 -8.68; Si 1.92 -2.38 9.22; Mo 3.65 -2.74 -8.76; N -6.66 -3.59 6.44; Si -0.56 -4.19 9.24; N -4.15 -0.09 9.30; Mo -4.52 -2.73 -8.75; Mo 4.56 2.41 -8.83; N 4.49 -0.12 9.21; Mo 5.46 -0.17 -8.73; Si -6.13 -2.72 7.86; N -2.32 -3.98 9.30; Mo -5.43 -0.21 -8.85; N -6.89 -1.13 7.78; N 2.64 -3.98 9.30; Si -4.89 1.52 9.28; Si 0.71 1.05 10.75; N -1.92 -1.11 10.66; N -0.04 2.63 10.64; N 2.50 -1.54 10.64; Mo 1.76 -1.40 -10.83; Mo 0.92 1.33 -10.96; N 2.46 1.28 10.79; Mo -0.96 -1.48 -11.05; Mo 6.39 -2.76 -8.79; Mo -1.71 1.08 -11.06; Si 3.53 -0.11 10.69; Si 5.93 2.78 9.28; Si -3.68 -0.92 10.78; N -6.67 1.36 9.28; Mo -0.03 3.76 -10.94; Si 3.13 2.90 10.79; Mo 7.29 2.35 -8.74; Mo -2.71 3.69 -10.70; Mo 3.57 1.08 -11.04; N -4.34 2.40 10.67; Si -7.39 -0.25 9.19; Mo -3.70 -1.69 -11.13; Mo 4.63 -1.50 -10.89; Mo -4.42 1.12 -11.03; Si -3.27 -3.95 10.80; N -6.64 -3.53 9.32; Mo 2.75 3.79 -11.03; N -4.36 -2.54 10.90; N 4.90 2.84 10.69; N 0.27 0.10 12.14; Si -0.90 -1.22 12.07; N 0.21 -2.60 12.00; Si 1.94 -2.32 12.08; Mo -5.51 3.48 -10.76; N -6.81 -1.07 10.60; Si -6.13 -2.66 10.76; Mo 6.23 1.01 -11.03; Si -0.45 -4.23 12.08; N 4.61 -0.05 12.00; Mo 5.47 3.76 -11.01; N -4.28 -0.03 12.15; N -2.19 -3.94 12.19; Si -4.82 1.65 12.16; N 2.61 -4.04 12.31; Mo 7.32 -1.44 -11.01; Si 5.87 2.92 12.11; N -6.61 1.46 12.17; Si -7.33 -0.20 12.00; N -6.77 -3.36 12.21"}, "run_times": ["relaxations with the learned potential PET-MAD, which propose the guest's sites, 3 runs (128 to 202 atoms): 104 to 576 s each on 16 vCPUs (AMD EPYC).", "r²SCAN relaxation, 4 runs (128 to 129 atoms): 215 to 1,170 s each on 8 vCPUs (AMD EPYC, Intel Xeon).", "r²SCAN single point, with a search for lower electronic states, in the DFT code, 3 runs (128 to 202 atoms): 343 to 1,224 s each on 16 vCPUs (AMD EPYC, Intel Xeon).", "PBEsol stresses of the perfect crystal, for its lattice, in the DFT code (1 atoms): 5 s on 16 vCPUs (AMD EPYC).", "PBEsol single point, with a search for lower electronic states, in the DFT code, 2 runs (128 atoms): 385 to 885 s each on 16 vCPUs (Intel Xeon).", "RPBE stresses of the perfect crystal, for its lattice, in the DFT code (1 atoms): 4 s on 16 vCPUs (AMD EPYC).", "RPBE single point, with a search for lower electronic states, in the DFT code, 2 runs (128 atoms): 377 to 618 s each on 16 vCPUs (Intel Xeon).", "r²SCAN relaxation, 12 runs (202 atoms): 236 to 590 s each on 16 vCPUs (AMD EPYC, AMD EPYC 9755, Intel Xeon, Intel Xeon 6975P-C).", "r²SCAN single point, with a search for lower electronic states, in the DFT code, 9 runs (202 to 203 atoms): 53 to 87 s each on one H100.", "PBEsol single point, with a search for lower electronic states, in the DFT code, 5 runs (202 to 203 atoms): 31 to 42 s each on one H100.", "RPBE single point, with a search for lower electronic states, in the DFT code, 5 runs (202 to 203 atoms): 31 to 50 s each on one H100.", "r²SCAN relaxation (202 atoms): 23 s on one H200.", "r²SCAN relaxation, 8 runs (202 to 203 atoms): 21 to 30 s each on one H100.", "r²SCAN single point, with a search for lower electronic states, in the DFT code (202 atoms): 84 s on one H200."]}